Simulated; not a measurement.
{"formula": "Sc2Hf3N4", "space_group": "P-3m1", "property": "surface energy and work function", "of": {"face": "(1 0 -1 3)", "termination": "HfN, with ScN at 0.15 Å beneath it as cut"}, "method": {"name": "r²SCAN on a slab", "program": "dft", "known_error": "In our r²SCAN tests, work functions were 0.2 eV too low on average and up to 0.7 (37 faces of 16 crystals), and five elements' mean surface energies within 21% of measurement; compounds' are untested."}, "notes": ["The surface stress is rough: in our test on one face of a metal, it went from 0.8 to 1.9 N/m with the mesh and the thickness.", "The slab is bare and stoichiometric. A learned potential (PET-OMat) chose its cut and starting positions, from which r²SCAN relaxed it. A reconstruction may have been missed, and no other thickness was tried.", "The values leave out spin–orbit coupling."], "structure": {"cell": {"a": 3.199, "c": 12.966}, "sites": [["Sc", "2d", "1/3", "2/3", 0.2038], ["Hf", "1a", 0, 0, 0], ["Hf", "2d", "1/3", "2/3", 0.5992], ["N", "2c", 0, 0, 0.3006], ["N", "2d", "1/3", "2/3", 0.9038]], "relaxed_in": "r²SCAN", "starting_structure": "a calculated one from the Alexandria database", "slab": {"atoms": 45, "thickness_A": 11.7, "surface_cell": {"a": 3.2, "b": 15.48, "gamma": 84.1}}}, "values": {"surface_energy_J_per_m2": 1.59, "work_function_eV": 2.9, "tensile_surface_stress_averaged_over_directions_N_per_m": 2.6, "outer_atoms_move_out_from_slab_middle_A": {"N": 0.0, "Hf": -0.08}}, "ground_state": {"method": "r²SCAN", "program": "dft", "energy_above_hull_meV_per_atom": 11, "magnetic_order": "none"}, "notes_on_the_results": {"notes": ["The cut breaks 16.2 Sc–Hf (3.15 to 3.22 Å), 14.2 Hf–Hf (3.17 to 3.20 Å), 8.1 Hf–N (2.23 to 2.26 Å), 8.1 Sc–N (2.23 to 2.31 Å) and 8.1 Sc–Sc (3.20 Å) bonds per nm², for the two new faces together."]}, "run_times": {"this_property": ["The learned potential PET-OMat, first guess at the structure, which DFT may not use (9 atoms): 13 s on 4 vCPUs (Intel Xeon).", "The learned potential PET-OMat, screening and relaxations of candidate slabs, 3 runs (at most 112 atoms): from 24 s (1 face) to 2.2 min (15 faces) on 16 vCPUs, summing to 4.2 min.", "r²SCAN relaxation in a fixed cell, 2 runs (36 k-points, cell with vacuum): 62 s (36 atoms, 7 steps) and 85 s (45 atoms, 6 steps) on 16 vCPUs (AMD EPYC).", "r²SCAN single point (45 atoms, 68 k-points, cell with vacuum): 5 s on one H100 GPU.", "r²SCAN single point, 2 runs: 41 s (36 atoms, 85 k-points, cell with vacuum) and 42 s (9 atoms, 2,040 k-points) on 16 vCPUs (AMD EPYC).", "r²SCAN single point (9 atoms, 1,904 k-points): 1.7 min on 16 vCPUs (Intel Xeon).", "r²SCAN single point, 2 runs (9 atoms): 13 s (289 k-points, cell with vacuum) and 19 s (1,445 k-points) on 4 vCPUs.", "r²SCAN relaxation in a fixed cell (9 atoms, 144 k-points, cell with vacuum, 5 steps): 11 s on 4 vCPUs (Intel Xeon 6975P-C).", "Together these used 2.7 vCPU-hours and 5 s of an H100.", "These runs were for 3 cuts of its faces together."]}}